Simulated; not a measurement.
{"formula": "V(SH)S", "space_group": "P2_1/m", "property": "magnetic ground state among collinear orders", "method": {"name": "r²SCAN+rVV10", "program": "dft", "known_error": "On insulators without a U in our tests, it told rightly whether a magnet has a net moment or is an antiferromagnet in 124 of 135, missed measured ordered moments by 0.4 μB on average, and gave an order to 9 of 22 that really have none. Its competing phases and elements may have used any of our builds. Put on one zero, their energies agreed within 0.13 meV per atom in nine of ten, but about one magnetic run in fifty ended in another state."}, "notes": ["The moments are spins alone, and a site's is that within a sphere whose radius is about 0.4 of its atom's shortest bond.", "A label such as S2 counts that element's sites, in the structure's order.", "Without a U, the gap in r²SCAN+rVV10 of a compound with moments on an open d shell can be several times too narrow."], "caution": "Some of these results are doubtful; see the notes after them.", "values": {"magnetic_order": "antiferromagnetic", "kind_of_order_is_decided_in_this_method": false, "net_moment_μB_per_formula_unit": 0.0, "site_moments_μB": {"V": [1.7, -1.7], "S2": [0.09, -0.09]}, "list_of_orders": [{"order": "parallel spins", "energy_meV_per_magnetic_atom": 0}, {"order": "the ground state's order (spins opposed in none of the V–V pairs at 2.93 Å, none at 3.99 Å and all at 6.16 Å)", "energy_meV_per_magnetic_atom": 0.8}, {"order": "spins opposed in none of the V–V pairs at 2.93 Å, all at 3.99 Å and none at 6.16 Å", "energy_meV_per_magnetic_atom": 6.7}, {"order": "spins opposed in all of the V–V pairs at 2.93 Å, none at 3.99 Å and all at 6.16 Å (1.3 μB on V)", "energy_meV_per_magnetic_atom": 48}]}, "structure": {"cell": {"a": 5.965, "b": 3.564, "c": 6.568, "beta": 106.8}, "sites": [["V", "2e", 0.2061, 0.25, 0.005], ["H", "2e", 0.7241, 0.25, 0.3976], ["S", "2e", 0.6429, 0.25, 0.1808], ["S", "2e", 0.8408, 0.25, 0.765]], "relaxed_in": "r²SCAN+rVV10", "starting_structure": "a calculated one from the Alexandria database"}, "ground_state": {"method": "r²SCAN+rVV10", "program": "dft", "energy_above_hull_meV_per_atom": 19}, "notes_on_the_results": {"notes": ["The lowest orders lie so close that the rougher and the final runs rank them differently, so the kind of order isn't decided.", "By their coarse meshes of k-points, the list's energies can be several meV off.", "In a separate calculation of its elastic constants at 0 K, a strain lowered the structure's energy, so it came out mechanically unstable. These values are for it undistorted.", "Spins are parallel out to 6.40 Å, and opposed in all of the V–V pairs at 6.57 Å and in all at 6.62 Å. The spins form alternating (001) layers, 6.3 Å apart.", "This is the lowest state found from 24 collinear starts. The list's distances and energies, per V, are from rougher runs with fewer k-points, on one structure from earlier in the search, far from the final one. With the two compared states relaxed and with the full k-points, this state lies 1.2 meV per V below parallel spins. The list leaves out further states, from +51 up. In the list, the state at +48 is a metal."]}}